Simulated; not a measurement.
{"title": "Co-reactant's ligand exchange, on α-cristobalite SiO₂(101) with 4.9 single silanols per nm²: first SiH₃(NiPr₂) binds at O–H and loses NiPr₂ as HNiPr₂; and in this step H₂O replaces the grafted group's H with OH, releasing H₂, helped by one H₂O from the gas, which passes the proton on", "sort": "co-reactant's ligand exchange", "process": "Steps of this sort occur in a co-reactant's half-cycle of atomic layer deposition. These molecules and this surface are one of many combinations that were calculated for comparison, and need not be a working process.", "equation": "O–SiH₃* + H₂O + H₂O → O–SiH₂(OH)* + H₂ + H₂O", "notation": "A star marks what is bound to the surface. The atoms before a grafted atom count the surface's hydrogens that its ligands have taken, and it may be bonded to more. NiPr₂ is diisopropylamido. Energies from the gas include the helping molecule's own adsorption.", "surface": "α-cristobalite SiO₂(101) with 4.9 single silanols per nm², carrying the product of O–H* + SiH₃(NiPr₂) → O–SiH₃* + HNiPr₂. Its Si atom is bonded to one O of the face's own", "molecules": ["SiH₃(NiPr₂), (diisopropylamino)silane (DIPAS)", "H₂O, water", "H₂, hydrogen"], "series": [{"series": "on α-cristobalite SiO₂(101) with 4.9 single silanols per nm²: first SiH₃(NiPr₂) binds at O–H and loses NiPr₂ as HNiPr₂; and in this step H₂O replaces the grafted group's H with OH, releasing H₂, with or without a helper, whose own adsorption counts in energies from the gas", "what_changes": "the helping molecule", "here": "one H₂O from the gas, which passes the proton on"}], "method": {"slab": "The slab was cut from the bulk crystal, with two sheets of tetrahedra. Its lowest layers are held at the bulk's places, and their cut bonds are capped with H. Its top was annealed with the learned potential PET-MAD-S 1.6, and r²SCAN+rVV10 then chose among several forms. The cell has r²SCAN+rVV10's own lattice constants. For this record DFT relaxed all but the 40 held atoms of the slab's 115 (Si₃₃H₁₈O₆₄), in a periodic cell of 12.86 by 12.86 Å at 99° (1.63 nm²) that is 25 Å high.", "dft": "Plane-wave PAW DFT in our DFT code, with a cutoff of 540 eV (around which the plane waves fade out), the Γ point alone, Gaussian smearing of 0.01 eV and a dipole correction. Each gas is one molecule in a box, at the same cutoff. Structures were converged on r²SCAN+rVV10's own forces, to 0.03 eV/Å unless a doubt says otherwise, by our optimiser, in which a learned potential only chooses the next point. Each energy is then a single point with a search for lower electronic states, magnetic ones included. The values in HSE06-D3(BJ), rev-vdW-DF2, RPBE and ωB97M-V are such single points on r²SCAN+rVV10's structures, and not those methods' own minima or saddles. RPBE has no dispersion term, so can put a state that dispersion binds, as it does a large adsorbed molecule, far too high.", "search": "Paths were searched with the potential PET-MAD (PET-MAD-S 1.6, learned from r²SCAN without spin), with D3(BJ) added. From 3 choices of reacting atoms it relaxed 224 poses with the bonds half made, tried to climb from 32 of them to saddles, and drove the bonds from 20 other starts, and found 52 paths, repeats included. A second learned potential made 191 further searches for saddles and relaxed 200 poses of the adsorbed gas. The path that is given began as the second potential's proposal. 9 of the lowest paths were then tried in DFT. The record gives one that runs downhill from the gas if there is one, and otherwise the lowest, preferring those without side reactions. Each saddle has a negative curvature in DFT, and was followed down on both sides. A lower path, or another reaction altogether, may exist. Any barrier between the gas and the path's start wasn't searched for in DFT.", "clusters": "A value “on a cluster” is the slab's in ωB97M-V, plus the named method's less ωB97M-V's on H8O3Si, which is cut from each structure around the reacting atoms, with H on its 1 cut bonds. A gas is its own cluster. Those runs are our DFT code's, all-electron and scalar-relativistic, with the functionals in x2c-TZVPPall with added diffuse functions, and with no counterpoise correction. CCSD(T) is on restricted Hartree–Fock orbitals, with a frozen core and frozen natural orbitals, in x2c-TZVPPall, and MP2 adds the step to x2c-QZVPPall with diffuse functions, without extrapolating. Whatever the cluster leaves out, such as most of a molecule's binding by dispersion, stays the hybrid's. As a test of the cut, the change from r²SCAN+rVV10 to ωB97M-V in the barrier differs by 0.11 eV between cluster and slab, or 9% of that value.", "zero_point_terms": "They are harmonic, from the vibrations of 11 atoms at and around the reacting bonds, with all the others held. Each is for r²SCAN+rVV10's own states, and needn't suit a method whose value is between others.", "warnings": "The optimiser's points go through the program's interface for dynamics, which can warn of a trajectory's energy whenever the search jumps to an unrelated structure. A real change of electronic state at a given structure shows against its single point, and is then listed as a doubt."}, "known_errors": ["This sort of step missed our check against measurements. Against 4 measured apparent activation energies, of silanes with silica's OH and of water with Al–CH₃, with zero-point terms added, r²SCAN+rVV10 was off by 0.27 eV on average (31% of their mean size), and too low in 2. On the same structures the error was 0.26 eV (30%) in HSE06-D3(BJ), 0.28 eV (33%) in rev-vdW-DF2, 0.48 eV (56%) in RPBE. Of 5 differences over 0.3 eV between those cases, r²SCAN+rVV10 had the right sign in 3, and was off by 0.45 eV (55%) on average. One reference was measured in supercritical CO₂, and one is our slope through two measured rates. No barrier of a metal precursor, or on a nitride, was checked. As a rough test of energies, one molecule's ligand exchanges in r²SCAN+rVV10 released this share of a whole cycle's measured heat, which includes the film's condensation: 72% for Al₂O₃.", "In 97 random steps of this kind, searched with one potential, a second search with twice the tries found a path more than 0.1 eV lower, or one with no barrier, in 16, where barriers averaged 0.9 eV. Three slower ones hadn't ended, and neither search can find a mechanism that wasn't among its routes.", "On our structures, mostly of non-metals, VASP's single points repeated 133 of r²SCAN+rVV10's barriers to 0.008 eV on average (1% of their mean size), and 159 reaction energies to 0.012 eV (1%). A finer k-mesh moved such values by under 0.01 eV on average (under 1%), and by 0.17 eV at most.", "Energies are electronic ones, extrapolated to no smearing, with no zero-point, thermal or entropy terms and no spin–orbit coupling. They hold for this slab and coverage, and the slab's size wasn't varied for this case."], "doubts": ["Some of these results are doubtful; see the notes after them."], "reacting_bonds": {"site_and_mechanism": "at the grafted Si, with H₂O passing the proton on", "bonds_to_form": ["H117–O119", "H120–H115", "Si112–O116"], "bonds_to_break": ["O119–H120", "O116–H117", "Si112–H115"]}, "outcome": "One saddle was found on the path.", "values": [{"quantity": "barrier", "definition": "The energy of the saddle less that of the adsorbed complex. The path itself starts 0.53 eV above the latter, and no barrier between those two was calculated.", "eV": {"r²SCAN+rVV10": 1.27, "CCSD(T) on a cluster": 1.55, "HSE06-D3(BJ)": 1.35, "rev-vdW-DF2": 1.27, "RPBE": 1.4, "ωB97M-V": 1.45}, "agreement": "The slab's 4 methods with dispersion span 0.18 eV, or 14% of r²SCAN+rVV10's value.", "zero_point_term_to_add_eV": {"r²SCAN+rVV10": -0.07}}, {"quantity": "saddle's energy from the gas", "definition": "The energy of the saddle less that of the reactants apart. It's negative where the saddle lies below the gas's level.", "eV": {"r²SCAN+rVV10": -0.17, "CCSD(T) on a cluster": 0.27, "HSE06-D3(BJ)": -0.02, "rev-vdW-DF2": -0.03, "RPBE": 0.74, "ωB97M-V": 0.17}, "agreement": "The slab's 4 methods with dispersion disagree on the sign, and span 0.34 eV, or 200% of r²SCAN+rVV10's value. RPBE, without dispersion, has the opposite sign to r²SCAN+rVV10. CCSD(T) on a cluster has the opposite sign to r²SCAN+rVV10.", "zero_point_term_to_add_eV": {"r²SCAN+rVV10": 0.17}}, {"quantity": "reverse barrier", "definition": "The energy of the saddle less that of the path's end.", "eV": {"r²SCAN+rVV10": 1.65, "CCSD(T) on a cluster": 1.99, "HSE06-D3(BJ)": 1.66, "rev-vdW-DF2": 1.64, "RPBE": 1.86, "ωB97M-V": 1.88}, "agreement": "The slab's 4 methods with dispersion span 0.24 eV, or 15% of r²SCAN+rVV10's value.", "zero_point_term_to_add_eV": {"r²SCAN+rVV10": 0.13}}, {"quantity": "adsorption energy", "definition": "The energy of the adsorbed complex less that of the reactants apart. It's negative where the gas binds, before it reacts. Only places near the reacting sites were searched.", "eV": {"r²SCAN+rVV10": -1.44, "CCSD(T) on a cluster": -1.28, "HSE06-D3(BJ)": -1.36, "rev-vdW-DF2": -1.31, "RPBE": -0.65, "ωB97M-V": -1.28}, "agreement": "The slab's 4 methods with dispersion agree on the sign, and span 0.16 eV, or 11% of r²SCAN+rVV10's value. RPBE, without dispersion, has the same sign as r²SCAN+rVV10.", "zero_point_term_to_add_eV": {"r²SCAN+rVV10": 0.23}}, {"quantity": "reaction energy", "definition": "The energy of the products apart less that of the reactants apart. It's negative where the step releases energy. The surface after was relaxed from this path's end, and may not be in its lowest form.", "eV": {"r²SCAN+rVV10": -1.08, "CCSD(T) on a cluster": -1.02, "HSE06-D3(BJ)": -0.94, "rev-vdW-DF2": -0.97, "RPBE": -0.81, "ωB97M-V": -1.01}, "agreement": "The slab's 4 methods with dispersion agree on the sign, and span 0.14 eV, or 13% of r²SCAN+rVV10's value. RPBE, without dispersion, has the same sign as r²SCAN+rVV10.", "zero_point_term_to_add_eV": {"r²SCAN+rVV10": -0.11}}, {"quantity": "reaction energy to the lowest product found", "definition": "The same equation's energy, to the lowest product of a separate search over sites and conformers, which a learned potential proposed and DFT relaxed. No path to that product was calculated. This case's series take this value. Its route or site, before it relaxed: at the grafted Si, with H₂O passing the proton on. In it Si112 is bonded to H115, H114, O98 and O116; O116 is bonded to H118 and Si112.", "eV": {"r²SCAN+rVV10": -1.42, "HSE06-D3(BJ)": -1.27, "rev-vdW-DF2": -1.34, "RPBE": -1.04, "ωB97M-V": -1.34}, "agreement": "The slab's 4 methods with dispersion agree on the sign, and span 0.15 eV, or 11% of r²SCAN+rVV10's value. RPBE, without dispersion, has the same sign as r²SCAN+rVV10."}, {"quantity": "reaction energy before anything leaves", "definition": "The energy of the path's end less that of the reactants apart.", "eV": {"r²SCAN+rVV10": -1.81, "CCSD(T) on a cluster": -1.72, "HSE06-D3(BJ)": -1.68, "rev-vdW-DF2": -1.68, "RPBE": -1.12, "ωB97M-V": -1.71}, "agreement": "The slab's 4 methods with dispersion agree on the sign, and span 0.13 eV, or 7% of r²SCAN+rVV10's value. RPBE, without dispersion, has the same sign as r²SCAN+rVV10.", "zero_point_term_to_add_eV": {"r²SCAN+rVV10": 0.04}}, {"quantity": "desorption energy of what leaves", "definition": "The energy of the products apart less that of the path's end. It includes the surface's relaxation afterwards, and no barrier to it was searched for.", "eV": {"r²SCAN+rVV10": 0.74, "CCSD(T) on a cluster": 0.7, "HSE06-D3(BJ)": 0.73, "rev-vdW-DF2": 0.7, "RPBE": 0.31, "ωB97M-V": 0.7}, "agreement": "The slab's 4 methods with dispersion agree on the sign, and span 0.04 eV, or 5% of r²SCAN+rVV10's value. RPBE, without dispersion, has the same sign as r²SCAN+rVV10.", "zero_point_term_to_add_eV": {"r²SCAN+rVV10": -0.15}}], "rate_constants": {"about": "log₁₀ of rates in s⁻¹ over one saddle at one site, by harmonic transition-state theory. Each takes its method's energies, and r²SCAN+rVV10's quantum vibrations of the atoms that the zero-point terms cover, with those under 50 cm⁻¹ raised to that. The spread is that of the methods with dispersion. It isn't the whole error, since tunnelling, other paths, anharmonic motion and the other atoms' entropy are left out. None is given where a barrier is too low for the theory, or from a molecule that the method binds by under 3kT. They haven't been checked against measurements, and aren't rates of growth or etching.", "tables": [{"of": "From the adsorbed complex over the saddle. The molecule can desorb instead, so this doesn't rank gases by how readily they react.", "rates": [{"celsius": 100, "log10_per_second": {"r²SCAN+rVV10": -4.5, "CCSD(T) on a cluster": -8.2, "HSE06-D3(BJ)": -5.6, "rev-vdW-DF2": -4.6, "RPBE": -6.2, "ωB97M-V": -6.9}, "spread_in_decades": 3.7}, {"celsius": 200, "log10_per_second": {"r²SCAN+rVV10": -1.2, "CCSD(T) on a cluster": -4.1, "HSE06-D3(BJ)": -2.0, "rev-vdW-DF2": -1.3, "RPBE": -2.5, "ωB97M-V": -3.1}, "spread_in_decades": 2.9}, {"celsius": 300, "log10_per_second": {"r²SCAN+rVV10": 0.9, "CCSD(T) on a cluster": -1.5, "HSE06-D3(BJ)": 0.2, "rev-vdW-DF2": 0.9, "RPBE": -0.2, "ωB97M-V": -0.7}, "spread_in_decades": 2.4}, {"celsius": 400, "log10_per_second": {"r²SCAN+rVV10": 2.4, "CCSD(T) on a cluster": 0.3, "HSE06-D3(BJ)": 1.8, "rev-vdW-DF2": 2.4, "RPBE": 1.4, "ωB97M-V": 1.0}, "spread_in_decades": 2.1}]}, {"of": "Backwards from the path's end over the saddle. The molecule can desorb instead, so this doesn't rank gases by how readily they react.", "rates": [{"celsius": 100, "log10_per_second": {"r²SCAN+rVV10": -13.3, "CCSD(T) on a cluster": -17.9, "HSE06-D3(BJ)": -13.5, "rev-vdW-DF2": -13.3, "RPBE": -16.3, "ωB97M-V": -16.5}, "spread_in_decades": 4.6}, {"celsius": 200, "log10_per_second": {"r²SCAN+rVV10": -8.6, "CCSD(T) on a cluster": -12.3, "HSE06-D3(BJ)": -8.8, "rev-vdW-DF2": -8.6, "RPBE": -10.9, "ωB97M-V": -11.1}, "spread_in_decades": 3.7}, {"celsius": 300, "log10_per_second": {"r²SCAN+rVV10": -5.6, "CCSD(T) on a cluster": -8.6, "HSE06-D3(BJ)": -5.8, "rev-vdW-DF2": -5.6, "RPBE": -7.5, "ωB97M-V": -7.7}, "spread_in_decades": 3.0}, {"celsius": 400, "log10_per_second": {"r²SCAN+rVV10": -3.6, "CCSD(T) on a cluster": -6.1, "HSE06-D3(BJ)": -3.7, "rev-vdW-DF2": -3.5, "RPBE": null, "ωB97M-V": -5.3}, "spread_in_decades": 2.6}]}]}, "states": {"about": "All of these are r²SCAN+rVV10's, unless a key names another method. An atom's number is its place in the cell, and a bonded neighbour is any atom within about 1.3 times the sum of the covalent radii, which at a saddle can be a mere contact. Energies count from the surface before the step, with any arriving gas far away. An imaginary wavenumber is from DFT's curvature along a direction that the optimiser's model gave, so its size is a lower limit. Stiff vibrations are the harmonic ones above 1300 cm⁻¹, of the atoms around the reacting bonds alone. A slab's gap and edges are those of the whole thin slab at its k-points, surface states and underside included, so they aren't the material's own. Where a molecule has no bound empty level, its LUMO is a state of its box. The dipole is the whole cell's, and is positive where its positive end is on top.", "in_order": [{"state": "the surface before the step", "is": "a minimum", "lengths_Å": {"Si112–H115": 1.48}, "stiff_vibrations_per_cm": [2198, 2236, 2249], "bonded_neighbours_Å": {"Si112": "H114 1.48, H115 1.48, H113 1.49, O98 1.63", "H115": "Si112 1.48"}, "bader_charges_e": {"Si112": 2.96, "H115": -0.7}, "gap_eV": {"r²SCAN+rVV10": 6.61, "HSE06-D3(BJ)": 7.53}, "band_edges_from_the_vacuum_eV": {"r²SCAN+rVV10": {"highest_filled": -8.12, "lowest_empty": -1.51}, "HSE06-D3(BJ)": {"highest_filled": -8.85, "lowest_empty": -1.31}}, "dipole_e_Å": 0.01}, {"state": "the first arriving gas", "is": "a molecule of H₂O", "lengths_Å": {"O116–H117": 0.96}, "stiff_vibrations_per_cm": [1642, 3811, 3913], "bonded_neighbours_Å": {"O116": "H117 0.96, H118 0.96", "H117": "O116 0.96"}, "bader_charges_e": {"O116": -1.13, "H117": 0.57}, "homo_lumo_gap_eV": {"r²SCAN+rVV10": 7.22, "HSE06-D3(BJ)": 7.97}}, {"state": "the second arriving gas", "is": "a molecule of H₂O", "lengths_Å": {"O119–H120": 0.96}, "stiff_vibrations_per_cm": [1642, 3811, 3913], "bonded_neighbours_Å": {"O119": "H120 0.96, H121 0.96", "H120": "O119 0.96"}, "bader_charges_e": {"O119": -1.13, "H120": 0.57}, "homo_lumo_gap_eV": {"r²SCAN+rVV10": 7.22, "HSE06-D3(BJ)": 7.97}}, {"state": "the adsorbed complex", "is": "a minimum off the path, the lowest that was found with the gas whole, which may lie at another site", "energy_eV": -1.44, "lengths_Å": {"H117–O119": 2.73, "O119–H120": 0.97, "O116–H117": 0.99, "O119–H111": 1.65, "H117–O108": 1.7}, "bonded_neighbours_Å": {"O108": "H111 1.00, Si84 1.62", "H111": "O108 1.00", "O116": "H118 0.96, H117 0.99", "H117": "O116 0.99", "O119": "H121 0.97, H120 0.97", "H120": "O119 0.97"}, "bader_charges_e": {"O108": -1.5, "H111": 0.66, "O116": -1.21, "H117": 0.64, "O119": -1.22, "H120": 0.62, "sum over the atoms from the gas": 0.04}, "gap_eV": {"r²SCAN+rVV10": 6.59, "HSE06-D3(BJ)": 7.53}, "dipole_e_Å": 0.21}, {"state": "the path's start", "is": "a minimum", "energy_eV": -0.91, "lengths_Å": {"H117–O119": 1.66, "H120–H115": 3.1, "Si112–O116": 2.21, "O119–H120": 0.97, "O116–H117": 1.0, "Si112–H115": 1.48}}, {"state": "the saddle", "is": "a saddle", "energy_eV": -0.17, "lengths_Å": {"H117–O119": 1.04, "H120–H115": 1.32, "Si112–O116": 1.73, "O119–H120": 1.04, "O116–H117": 1.48, "Si112–H115": 1.63}, "angles_deg": {"H120–O119–H117": 92, "O116–H117–O119": 148, "O119–H120–H115": 150, "Si112–H115–H120": 124, "H117–O116–Si112": 115, "H115–Si112–O116": 85}, "imaginary_wavenumber_per_cm": 238, "bonded_neighbours_Å": {"Si112": "H114 1.49, H113 1.55, H115 1.63, O98 1.68, O116 1.73", "H115": "Si112 1.63", "O116": "H118 0.96, Si112 1.73", "H117": "O119 1.04", "O119": "H121 1.00, H117 1.04, H120 1.04", "H120": "O119 1.04"}, "bader_charges_e": {"Si112": 3.07, "H115": -0.67, "O116": -1.41, "H117": 0.67, "O119": -1.22, "H120": 0.59}, "gap_eV": {"r²SCAN+rVV10": 4.9, "HSE06-D3(BJ)": 5.61}, "dipole_e_Å": 0.0}, {"state": "the path's end", "is": "a minimum", "energy_eV": -1.81, "lengths_Å": {"H117–O119": 0.96, "H120–H115": 0.74, "Si112–O116": 1.62, "O119–H120": 5.03, "O116–H117": 4.22, "Si112–H115": 3.54}, "stiff_vibrations_per_cm": [1662, 2201, 2262, 3639, 3709, 3851, 4392], "bonded_neighbours_Å": {"Si112": "H114 1.47, H113 1.48, O116 1.62, O98 1.63", "H115": "H120 0.74", "O116": "H118 0.97, Si112 1.62", "H117": "O119 0.96", "O119": "H117 0.96, H121 0.97", "H120": "H115 0.74"}, "bader_charges_e": {"Si112": 3.11, "H115": -0.02, "O116": -1.47, "H117": 0.59, "O119": -1.19, "H120": 0.02}, "gap_eV": {"r²SCAN+rVV10": 6.27, "HSE06-D3(BJ)": 7.14}, "dipole_e_Å": 0.02}, {"state": "the surface after the step", "is": "a minimum", "lengths_Å": {"Si112–O116": 1.62}, "stiff_vibrations_per_cm": [2187, 2257, 3711], "bonded_neighbours_Å": {"Si112": "H114 1.48, H113 1.49, O116 1.62, O98 1.63", "O116": "H118 0.97, Si112 1.62"}, "bader_charges_e": {"Si112": 3.11, "O116": -1.47}, "gap_eV": {"r²SCAN+rVV10": 6.23, "HSE06-D3(BJ)": 7.07}, "band_edges_from_the_vacuum_eV": {"r²SCAN+rVV10": {"highest_filled": -7.6, "lowest_empty": -1.37}, "HSE06-D3(BJ)": {"highest_filled": -8.32, "lowest_empty": -1.24}}, "dipole_e_Å": 0.12}, {"state": "the first leaving gas", "is": "a molecule of H₂", "lengths_Å": {"H120–H115": 0.74}, "stiff_vibrations_per_cm": [4429], "bonded_neighbours_Å": {"H115": "H120 0.74", "H120": "H115 0.74"}, "bader_charges_e": {"H115": 0.0, "H120": 0.0}, "homo_lumo_gap_eV": {"r²SCAN+rVV10": 10.91, "HSE06-D3(BJ)": 11.49}}, {"state": "the second leaving gas", "is": "a molecule of H₂O", "lengths_Å": {"H117–O119": 0.96}, "stiff_vibrations_per_cm": [1642, 3811, 3914], "bonded_neighbours_Å": {"H117": "O119 0.96", "O119": "H117 0.96, H121 0.96"}, "bader_charges_e": {"H117": 0.57, "O119": -1.14}, "homo_lumo_gap_eV": {"r²SCAN+rVV10": 7.22, "HSE06-D3(BJ)": 7.97}}]}, "structures": {"about": "Positions in Å of the reacting groups and the atoms that hold them, with the vacuum along +z. The slab is periodic in its plane, so two bonded atoms may be printed a cell apart. The minima and saddles are r²SCAN+rVV10's.", "the path's start": "O98 1.35 11.23 13.85; Si112 0.45 10.59 15.19; H113 -0.83 11.31 14.98; H114 1.29 11.08 16.30; H115 0.51 9.15 14.84; O116 -0.68 9.63 16.83; H117 -1.16 8.85 16.46; H118 -1.34 10.19 17.25; O119 -1.98 7.55 15.82; H120 -1.49 6.85 15.38; H121 -2.70 7.81 15.21", "the saddle": "O98 1.36 11.30 13.79; Si112 0.58 11.23 15.27; H113 0.90 12.72 15.55; H114 1.37 10.73 16.43; H115 0.09 9.71 14.95; O116 -1.11 11.56 15.42; H117 -1.96 10.37 15.66; H118 -1.35 12.49 15.54; O119 -2.01 9.33 15.74; H120 -1.07 9.20 15.31; H121 -2.74 8.96 15.17", "the path's end": "O98 1.30 11.21 13.83; Si112 0.77 11.63 15.32; H113 1.74 12.64 15.82; H114 0.77 10.44 16.19; H115 -0.57 8.37 15.05; O116 -0.76 12.18 15.32; H117 -4.92 11.48 15.57; H118 -1.00 13.00 14.88; O119 -5.60 10.81 15.53; H120 -1.28 8.34 14.83; H121 -5.15 10.01 15.22"}, "notes_on_the_results": {"doubts": ["The path's start lies 0.53 eV above the adsorbed complex. No path up to it was converged, so a higher saddle may lie there. Or a much easier way may start from that complex."]}, "run_times": ["search for the lowest product with the learned potential PET-MAD and D3(BJ), 2 runs (121 to 137 atoms): 544 to 696 s each on 16 vCPUs (AMD EPYC).", "first guesses at the step's saddles with the learned potential PET-MAD and D3(BJ), 2 runs (121 to 137 atoms): 339 to 613 s each on 16 vCPUs (AMD EPYC, Intel Xeon).", "relaxations with a learned potential, and not DFT, 3 runs (115 to 121 atoms): 38 to 49 s each on one shared H100.", "checks of the proposed structures with the learned potential PET-MAD and D3(BJ), 3 runs (121 to 137 atoms): 27 to 314 s each on 8 vCPUs (AMD EPYC, Intel Xeon).", "r²SCAN+rVV10 relaxation in our DFT code, with the learned potential PET-MAD choosing the steps, 17 runs (112 to 121 atoms): 25 to 224 s each on 16 vCPUs (AMD EPYC, Intel Xeon).", "r²SCAN+rVV10 single point in our DFT code, with a search for lower electronic states, 20 runs (112 to 121 atoms): 39 to 200 s each on 16 vCPUs (AMD EPYC, Intel Xeon, Intel Xeon 6975P-C).", "r²SCAN+rVV10 relaxation of a molecule in our DFT code, with the learned potential PET-MAD choosing the steps, 4 runs (2 to 25 atoms): 12 to 49 s each on 8 vCPUs (AMD EPYC, Intel Xeon).", "r²SCAN+rVV10 single point of a molecule in our DFT code, with a search for lower electronic states, 4 runs (2 to 25 atoms): 15 to 60 s each on 8 vCPUs (AMD EPYC, Intel Xeon).", "search for the step's paths with the learned potential PET-MAD and D3(BJ) (121 atoms): 4,358 s on 16 vCPUs (AMD EPYC).", "searches for saddles and their ends with a learned potential, and not DFT, 3 runs (121 atoms): 69 to 160 s each on one shared H100.", "turning groups about their bonds, with no energies: 3 s on 4 vCPUs (AMD EPYC).", "r²SCAN+rVV10 search for saddles and their ends in our DFT code, with the learned potential PET-MAD choosing the steps (121 atoms): 4,901 s on 16 vCPUs (Intel Xeon).", "rev-vdW-DF2 single point in our DFT code, with a search for lower electronic states, 2 runs (115 to 116 atoms): 32 to 37 s each on 16 vCPUs (AMD EPYC).", "RPBE single point in our DFT code, with a search for lower electronic states, 2 runs (115 to 116 atoms): 32 to 64 s each on 16 vCPUs (AMD EPYC, Intel Xeon).", "HSE06-D3(BJ) single point in our DFT code, with a search for lower electronic states (116 atoms): 14 s on one H100.", "ωB97M-V single point in our DFT code, with a search for lower electronic states (116 atoms): 26 s on one H100.", "rev-vdW-DF2 single point of a molecule in our DFT code, with a search for lower electronic states, 3 runs (2 to 3 atoms): 11 to 27 s each on 8 vCPUs (AMD EPYC, Intel Xeon).", "RPBE single point of a molecule in our DFT code, with a search for lower electronic states, 3 runs (2 to 3 atoms): 6 to 16 s each on 8 vCPUs (AMD EPYC, Intel Xeon).", "HSE06-D3(BJ) single point of a molecule in our DFT code, with a search for lower electronic states, 3 runs (2 to 3 atoms): 12 to 27 s each on 8 vCPUs (AMD EPYC, Intel Xeon).", "ωB97M-V single point of a molecule in our DFT code, with a search for lower electronic states, 3 runs (2 to 3 atoms): 34 to 106 s each on 8 vCPUs (AMD EPYC, Intel Xeon).", "HSE06-D3(BJ) single point in our DFT code, with a search for lower electronic states (115 atoms): 16 s on one H200.", "ωB97M-V single point in our DFT code, with a search for lower electronic states (115 atoms): 24 s on one H200.", "rev-vdW-DF2 single points on 4 structures in our DFT code, with a search for lower electronic states (121 atoms): 336 s on 16 vCPUs (Intel Xeon).", "RPBE single points on 4 structures in our DFT code, with a search for lower electronic states (121 atoms): 296 s on 16 vCPUs (Intel Xeon).", "HSE06-D3(BJ) single points on 4 structures in our DFT code, with a search for lower electronic states (121 atoms): 113 s on one H100.", "ωB97M-V single points on 4 structures in our DFT code, with a search for lower electronic states (121 atoms): 103 s on one H100.", "r²SCAN+rVV10 force constants by finite differences in our DFT code, 5 runs (115 to 121 atoms): 519 to 1,226 s each on 16 vCPUs (AMD EPYC, Intel Xeon).", "r²SCAN+rVV10 force constants by finite differences in our DFT code, 3 runs (2 to 3 atoms): 35 to 110 s each on 8 vCPUs (AMD EPYC, Intel Xeon).", "single points of a molecule or a capped cluster in HSE06-D3(BJ), ωB97M-V, r²SCAN+rVV10, in a triple-zeta basis, in our DFT code, 8 runs (2 to 12 atoms): 4 to 10 s each on 8 vCPUs (AMD EPYC, Intel Xeon).", "CCSD(T) of a molecule or a capped cluster in a triple-zeta basis, with MP2 in a quadruple-zeta one, in our DFT code, 8 runs (2 to 12 atoms): 4 to 65 s each on 8 vCPUs (AMD EPYC, Intel Xeon)."]}